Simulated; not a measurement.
{"formula": "CuAlCr4S8", "space_group": "F-43m", "property": "lattice thermal conductivity", "of": {"temperature_K": 600}, "method": {"name": "the phonons' Boltzmann equation with three-phonon, four-phonon and isotope scattering but none by spins, and wave-like tunnelling between branches, on forces from r²SCAN", "program": "The DFT code, phono3py 4.13 and FourPhonon 1.3, with our own scripts for the force constants", "known_error": "In our test of r²SCAN near 300 K on 44 crystals that are bonded in three dimensions, it lay typically 13% above single crystals' measured values and 50% above polycrystals', and one in ten was off by a factor of 2. None of those was a metal or a magnet, or held hydrogen."}, "notes": ["The crystal is taken as perfectly ordered, and any mixing of its elements on one kind of site, as in a solid solution, would usually lower the conductivity, and greatly if their masses differ widely.", "The conductivity is a mean over directions, for the perfect lattice as it is at 0 K, whether or not that survives to this temperature.", "The force constants were fitted to the forces in 28 randomly displaced supercells, with Born charges found by perturbation theory with PBEsol+U, on the crystal as relaxed in that, with a U of 2.8 eV on Cr.", "The strongest bonds set the cubic forces' share, which says little of a loosely held atom.", "The carriers' medians are weighted by the heat that each mode carries, and that of the free path needn't be the product of the other two. These medians follow whichever modes still carry the heat, so more scattering can raise them.", "Branches are counted from the lowest at each wavevector.", "The phonons' mesh has 729 wavevectors, and a listed mode's share of the heat is that of all its equivalent wavevectors together. The modes nearest Γ also stand for the longer waves that the mesh misses, so their shares, and those of the lowest frequencies, depend on the mesh.", "Tunnelling between branches is in the conductivity, and is left out of the shares of the heat and of the medians.", "An element's sites are numbered in the order in which the structure lists them.", "The heat capacity and the diffusivity too are the vibrations' alone.", "Wavevectors q are in the reciprocal axes of the conventional cell.", "The remaining notes are on the crystal's structure and ground state.", "r²SCAN can choose the wrong magnetic order, or give one to a crystal that really has none."], "caution": "The crystal's structure or ground state is in some doubt; see the notes after the results.", "structure": {"cell": {"a": 9.936}, "sites": [["Cu", "4a", 0, 0, 0], ["Al", "4c", 0.25, 0.25, 0.25], ["Cr", "16e", 0.6281, 0.6281, 0.6281], ["S", "16e", 0.3819, 0.3819, 0.3819], ["S", "16e", 0.8667, 0.8667, 0.8667]], "relaxed_in": "r²SCAN", "starting_structure": "a calculated one from the Materials Project"}, "values": {"conductivity_W_per_m_K": 6.6, "isotopically_pure_conductivity_W_per_m_K": 6.6, "conductivity_in_100_nm_grains_W_per_m_K": 3.5, "frequency_below_which_heat_is_carried_in_100_nm_grains_cm-1": {"50%": 70, "90%": 190}, "percent_of_heat_by_the_lowest_three_branches_in_100_nm_grains": 81, "lattice_thermal_diffusivity_mm2_per_s": 2.9, "isochoric_heat_capacity_MJ_per_m3_K": 2.28, "heat_carriers": {"median_free_path_nm": 100, "median_speed_km_per_s": 3.3, "median_lifetime_ps": 24, "percent_of_heat_capacity_that_carries_half_the_heat": 0.43}, "frequency_below_which_heat_is_carried_cm-1": {"50%": 47, "90%": 116}, "percent_of_heat_by_frequency_cm-1": {"0 to 40": 25, "40 to 60": 36, "60 to 80": 19, "80 to 100": 8, "100 to 120": 2, "120 to 140": 1, "140 to 160": 2, "160 to 180": 2, "180 to 200": 1, "over 200": 4}, "percent_of_heat_by_branch": {"1": 31, "2": 39, "3": 20, "4": 0, "5": 0, "6": 0, "7 to 42": 10}, "modes_that_carry_the_most_heat": [{"branch": 3, "at": "q = (1/9, 1/9, 1/9)", "equivalent_wavevectors": 8, "frequency_cm-1": 44, "speed_km_per_s": 6.6, "lifetime_ps": 39, "percent_of_heat": 9.1}, {"branch": 2, "at": "q = (1/3, 1/9, 1/9)", "equivalent_wavevectors": 24, "frequency_cm-1": 44, "speed_km_per_s": 3.3, "lifetime_ps": 54, "percent_of_heat": 6.7}, {"branch": 2, "at": "q = (2/9, 2/9, 0)", "equivalent_wavevectors": 12, "frequency_cm-1": 39, "speed_km_per_s": 3.6, "lifetime_ps": 68, "percent_of_heat": 5.5}, {"branch": 1, "at": "q = (1/3, 1/9, 1/9)", "equivalent_wavevectors": 24, "frequency_cm-1": 43, "speed_km_per_s": 3.5, "lifetime_ps": 35, "percent_of_heat": 4.9}, {"branch": 2, "at": "q = (2/9, 0, 0)", "equivalent_wavevectors": 6, "frequency_cm-1": 27, "speed_km_per_s": 3.6, "lifetime_ps": 97, "percent_of_heat": 4.7}, {"branch": 1, "at": "q = (2/9, 0, 0)", "equivalent_wavevectors": 6, "frequency_cm-1": 27, "speed_km_per_s": 3.6, "lifetime_ps": 97, "percent_of_heat": 4.7}, {"branch": 2, "at": "q = (1/9, 1/9, 1/9)", "equivalent_wavevectors": 8, "frequency_cm-1": 22, "speed_km_per_s": 3.4, "lifetime_ps": 62, "percent_of_heat": 3.7}, {"branch": 1, "at": "q = (1/9, 1/9, 1/9)", "equivalent_wavevectors": 8, "frequency_cm-1": 22, "speed_km_per_s": 3.4, "lifetime_ps": 62, "percent_of_heat": 3.7}], "heat_capacity_weighted_anharmonic_linewidth_percent_of_frequency": 1.9, "cubic_forces_at_classical_thermal_displacements_percent_of_harmonic": 23, "four_phonon_percent_of_heat_carrying_phonons_scattering": 12, "tunnelling_percent_of_conductivity": 4}, "ground_state": {"method": "r²SCAN", "program": "dft", "energy_above_hull_meV_per_atom": 0, "magnetic_order": "antiferromagnetic"}, "notes_on_the_results": {"notes": ["The forces are those of the antiferromagnetic state that was calculated, at 0 K. Its spins then have less symmetry than the crystal, so the fit averages the force constants over their domains, and misses the harmonic forces by 2.7%. Heat that the spins carry is left out, and so is their scattering of phonons. That scattering would lower the lattice's part, above all where the spins are disordered. In our test at 300 K, MnF₂, MnO and MnTe, and NiO and Fe₂O₃ with a U, came out at 0.7 to 1.4 times their measured conductivities, but Cr₂O₃ at 3.4 times.", "The conductivity would be 14% higher without four-phonon scattering, and unchanged in the relaxation-time approximation.", "Our own correction for the longest sound waves, which phono3py's mesh samples poorly, gives 15% of the conductivity.", "The grains' walls are taken to scatter every phonon. The conductivity in grains includes 0.25 W/(m K) of tunnelling, which was calculated again with the walls' scattering added to the modes' widths.", "Tunnelling isn't calculated again for the mean values without four-phonon scattering and with one isotope of each element, but is held at 0.25 W/(m K).", "By the fitted force constants, the lowest optical mode at Γ is 122 cm⁻¹, with 75% of its kinetic energy on Cu, 14% on S and 11% on Cr; and the lowest mode of the waves that double the cell, at L, is 80 cm⁻¹, moving the atoms mostly across the wavevector, with 41% of its kinetic energy on S (25% on S2 and 16% on S1), 38% on Cr and 20% on Cu. A mode can be low because its atoms are heavy, so these shares needn't show which atom is held most loosely.", "A separate calculation of its harmonic spectrum, by frozen waves, found no imaginary mode at its own wavevectors.", "The remaining notes are on the crystal's structure and ground state.", "Without a U, the gap in r²SCAN of a compound with moments on an open d shell can be several times too narrow."]}, "run_times": {"this_property": ["Drawing of randomly displaced supercells: 2 s on 4 vCPUs (Intel Xeon).", "r²SCAN single point, 32 runs (spin-polarised): from 28 s (84 atoms, 4 k-points) to 3.2 min (140 atoms, 12 k-points) on 16 vCPUs (AMD EPYC), summing to 35 min.", "PBEsol+U single point (28 atoms, 36 k-points, spin-polarised): 36 s on 4 vCPUs (AMD EPYC).", "PBEsol+U single point (28 atoms, 96 k-points, spin-polarised): 22 s on 16 vCPUs (AMD EPYC).", "PBEsol+U relaxation (28 atoms, 36 k-points, spin-polarised, 5 steps): 15 s on 16 vCPUs (AMD EPYC).", "PBEsol+U single point with band energies, 4 runs (28 atoms, 96 k-points, spin-polarised): from 21 s (bands at 6 k-points) to 44 s (bands at 34 k-points) on 16 vCPUs (AMD EPYC), summing to 2.1 min.", "PBEsol+U DFPT permittivity and Born charges with their ground state (28 atoms, 64 k-points, further k-points of its own for the field's response, spin-polarised): 2.4 min on 16 vCPUs (AMD EPYC).", "phono3py and FourPhonon, phonon Boltzmann transport with three-phonon scattering and randomly sampled four-phonon processes, after a fit of force constants to given forces (14 atoms, 729 three-phonon q-points): 1.8 min on 16 vCPUs (AMD EPYC).", "Together these used 11 vCPU-hours."]}}